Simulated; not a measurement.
{"formula": "GaCrTeO6", "space_group": "P4_2nm", "property": "a calculation that gave no result", "of": {"calculation": "magnetocrystalline anisotropy", "settings": {"functional": "r2SCAN", "self-consistent": false}}, "method": {"name": "magnetocrystalline anisotropy, for the crystal as relaxed in r²SCAN+U (U = 1 eV on Cr)", "program": "dft"}, "notes": ["The remaining notes are on the crystal's structure and ground state.", "In our tests on oxides, the gap in r²SCAN with a U missed measured ones by 0.5 eV on average, and was about as often too wide as too narrow.", "r²SCAN+U can choose the wrong magnetic order, or give one to a crystal that really has none."], "structure": {"cell": {"a": 4.556, "c": 9.022}, "sites": [["Ga", "2a", 0, 0, 0], ["Cr", "2a", 0, 0, 0.331], ["Te", "2a", 0, 0, 0.6658], ["O", "4c", 0.1925, 0.1925, 0.829], ["O", "4c", 0.1932, 0.1932, 0.5026], ["O", "4c", 0.1992, 0.1992, 0.1644]], "relaxed_in": "r²SCAN+U (U = 1 eV on Cr)", "starting_structure": "a calculated one from the Alexandria database"}, "ground_state": {"method": "r²SCAN+U", "program": "dft", "energy_above_hull_meV_per_atom": 0, "magnetic_order": "antiferromagnetic"}, "notes_on_the_results": {"notes": ["The anisotropy is not settled, since the spins' response to spin–orbit coupling comes out unstable. An unstable response may be the method's fault, or the calculated collinear order may be no minimum."]}, "run_times": {"this_calculation": ["r²SCAN single point with force-theorem magnetic anisotropy, stopped by an error, 3 runs (36 atoms, 45 k-points, spin-polarised): 1.9 to 3.0 min each on 16 vCPUs (AMD EPYC), summing to 7.3 min."]}}